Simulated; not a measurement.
{"formula": "Ge(SeO3)2", "space_group": "P2_1/c", "property": "point defect", "of": {"defect": "S on O's site", "site": ["O", "4e", 0.2882, 0.7128, 0.5872]}, "method": {"name": "r²SCAN supercell at one k-point, searched from several starting structures in PBEsol, relaxed in VASP, given its energies by single points in our DFT code, corrected for its size, and set against HSE06's band edges", "program": "VASP 6.6.1 for the supercells' structures, with our DFT code for their energies, our DFT code for the band edges and the permittivity, and pydefect 0.10.1 for the correction", "known_error": "This sort of defect wasn't checked systematically, but donors' levels deeper than 0.1 eV were 0.4 eV from measured ones on average, and anion vacancies' 0.6 eV; formation energies were 0.5 eV off for Schottky and Frenkel pairs, nearly all in halides, and a like calculation of neutral oxygen vacancies was 0.8 eV off. All those tests but the oxygen vacancies' had VASP's energies for the supercells, and not our DFT code's. The cells weren't relaxed again in our DFT code, which would usually change the energies only slightly."}, "notes": ["The remaining notes are on the crystal's structure and ground state.", "The gap in r²SCAN is typically 20 to 30% too narrow, by our tests."], "caution": "Some of these results are doubtful; see the notes after them.", "structure": {"cell": {"a": 5.067, "b": 6.879, "c": 8.83, "beta": 124.1}, "sites": [["Ge", "2a", 0, 0, 0], ["Se", "4e", 0.3106, 0.1727, 0.7964], ["O", "4e", 0.1951, 0.0891, 0.242], ["O", "4e", 0.2882, 0.7128, 0.5872], ["O", "4e", 0.2839, 0.1604, 0.9828]], "relaxed_in": "r²SCAN", "starting_structure": "a calculated one from the Materials Project"}, "values": {"host_band_gap_eV": 5.83, "stable_charges": [4, 0], "further_charges_may_be_stable": true, "transition_levels": [{"charges": "+4/0", "above_valence_band_eV": 1.36, "below_conduction_band_eV": 4.47}], "formation_energy_with_fermi_level_at_valence_band_top_eV": {"+4": null, "+3": -0.53, "+2": null, "+1": 1.74, "0": 2.92}, "formation_energy_with_fermi_level_in_mid_gap_eV": 2.92, "growth_for_these_energies": {"favours_the_defect": "most", "chemical_potentials_from_elements_at_0_K_eV": {"S": -1.4, "O": -1.17}, "in_equilibrium_with": ["elemental Se", "solid GeO₂ from the Materials Project", "solid Ge(SO₄)₂ from our own calculations"]}}, "ground_state": {"method": "r²SCAN", "program": "our DFT code", "energy_above_hull_meV_per_atom": 0, "magnetic_order": "none"}, "notes_on_the_results": {"notes": ["Charges from +4 to −2 were calculated, in a supercell of 72 atoms whose images lie 10.1 Å apart. There, at one mean-value k-point, away from Γ, VASP relaxed 27 defect structures with PBEsol, and then, with r²SCAN, the best at each charge that the defect held. A relaxation stops, often at its first step in the second functional, once it is predicted to gain under 4 meV more in the first or 8 meV in the second, and that gain is counted. One that runs out of steps may have up to 50 meV left. The size correction (after Kumagai and Oba) uses a static permittivity of 6.4 to 8.9 by axis. Of three sites it is on the one that is lowest at a charge of 0, by 0.03 and 0.21 eV in PBEsol. Its other charges were started only there, and on another site its levels may differ.", "Aligned by the mean electrostatic potential, HSE06's valence-band top lies 0.70 eV below r²SCAN's, and its conduction-band bottom 0.43 eV above r²SCAN's, whose gap is 4.70 eV with the supercell's settings. Unless it is said below, a deep level stays put while those edges move, so its depth changes by that edge's shift.", "The formation energies and levels are from single points in our DFT code with r²SCAN, at the same k-point, on the structures that VASP relaxed: the perfect cell's and the defect's at charges of +4, +3, +2, +1, 0, −1 and −2. The elements' energies are our DFT code's too, as the chemical potentials are. The structures, the spins, the orbitals that decide which states count and the relaxation that follows a capture are VASP's. So are r²SCAN's own gap and band edges above.", "The level (+4/0) takes more than one electron at once, but a charge between may be stable, so a negative U isn't shown.", "At a charge of 0, it has 1 Se at 2.15 Å and 1 Ge at 2.30 Å, where O had 1 Se at 1.71 Å and 1 Ge at 1.90 Å, and lies 0.5 Å off the site. At a charge of −2, it has 1 Se at 2.20 Å and 1 Ge at 2.27 Å, where O had 1 Se at 1.71 Å and 1 Ge at 1.90 Å, and lies 0.6 Å off the site, and one Se atom has moved 1.3 Å off its site. At a charge of +4, it has 2 O at 1.53 Å, where O had 1 Se at 1.71 Å and 1 Ge at 1.90 Å (of which 1 Ge is now 3.39 Å away and 1 Se is now 2.45 Å away), and lies 1.2 Å off the site, and 2 Se atoms have moved 0.9 to 1.1 Å off their sites.", "At a charge of +2 it or the atoms near it can rearrange, but the best such structure that was found didn't come out stable: it has 1 O at 1.65 Å, where O had 1 Se at 1.71 Å and 1 Ge at 1.90 Å (of which 1 Ge is now 3.25 Å away and 1 Se is now 2.19 Å away), and lies 1.1 Å off the site, and one Se atom has moved 0.7 Å off its site.", "The following capture's numbers are only for information, and aren't settled, since the energy of one of its two charges isn't. At a charge of −2 the defect can capture a hole from the valence-band top, which frees 4.34 eV. The atoms then move, by 5.9 amu^½ Å in mass-weighted distance, and give 0.90 eV to phonons, so the emission peaks at 3.44 eV. Of that relaxation, 0.28 eV is the correction for the cell's size, mostly for the ions' polarisation beyond it. The motion and its forces are only those within the cell. By the forces that set off that motion, the phonons' mean energy is 49 meV, and so the Huang–Rhys factor is 18. That makes the band 0.50 eV wide at half its height in the cold, and 0.58 eV at 300 K. The two states' parabolas cross 3.3 eV up, which is the classical barrier to capture without light. Any error in HSE06's gap passes into these energies. This capture is at the level (−1/−2), 4.34 eV above the valence-band top and 1.48 eV below the conduction-band bottom. That isn't among the levels above, since the state at a charge of −1 misses being stable by 0.31 eV where it comes nearest. In that state, with one unpaired electron and 51% of the atoms' spin on one Se, it has 1 Se at 2.17 Å and 1 Ge at 2.28 Å, where O had 1 Se at 1.71 Å and 1 Ge at 1.90 Å, and lies 0.5 Å off the site, and one Se atom has moved 0.7 Å off its site.", "At a charge of −2 at least one starting structure didn't settle, or rearranged the whole cell, and is left out.", "At a charge of −2, but for the move of the conduction-band bottom to HSE06's, electrons are bound hardly more deeply than in the perfect crystal, if at all, and may lie on the host. So that charge isn't counted. Whether a charge more negative than 0 is stable isn't known, since that turns on an energy that this method can't give.", "These numbers aren't settled, and are only for information. With the Fermi level at the valence-band top, the formation energy came out at 7.89 eV at a charge of −1 and 12.23 eV at −2. Counted from the valence-band top, the runs put the level (0/−2) at 4.65 eV.", "O₂ is taken as no richer than at 1000 K and 1 bar, and all else is at 0 K. With the Fermi level near enough to the valence-band top its energy may be below zero, and if so it would form until it had pushed the Fermi level back.", "The size correction reaches 3.3 eV, so the energy at a charge of +4 and +3 is less sure. No charge more positive than +4 was calculated, though it may reach one, so a level may be missing, and the formation energy too high. An electron that might trap itself beside it wasn't sought. Only the nearest neighbours are listed, so longer bonds may be left out. HSE06 often makes so wide a gap too narrow, by a few tenths of an eV or, in the widest, by over 2 eV, so levels may lie further from one edge or both than is given, and one just inside the true gap may be missed. The edges' error also passes into the formation energies of charged states, and of those with a shallow or localised carrier.", "At one or more charges, the potentials at the distant atoms, on which the correction for the supercell's size is aligned, disagree among themselves. So that correction is unusually uncertain there, and the values that it's likeliest to spoil aren't given.", "With two or more holes, this defect may have a lower structure than the search found, since the atoms around it can then bond or move in more ways than were tried. So the values that this is likeliest to change aren't given, and the others are for the structures that were found."]}, "run_times": {"this_property": ["Our DFT code, r²SCAN single point, 9 runs: from 8 s (18 atoms, 40 k-points) to 3.6 min (72 atoms, 1 k-point, spin-polarised, charged cell) on 4 vCPUs, summing to 17 min.", "Our DFT code, HSE06 single point with band energies (18 atoms, 24 k-points, bands at 5 k-points): 74 s on 16 vCPUs (AMD EPYC).", "Our DFT code, r²SCAN single point with band energies (18 atoms, 72 k-points, bands at 4 k-points): 12 s on 4 vCPUs (AMD EPYC).", "Our DFT code, r²SCAN DFPT Γ-point phonons, permittivity and Born charges with their ground state (18 atoms, 40 k-points, further k-points of its own for the field's response): 30 s on 16 vCPUs (AMD EPYC).", "pydefect, finite-size charge corrections, 28 runs: 2 to 3 s each on 4 vCPUs (AMD EPYC), summing to 78 s.", "Its runs, timed or not, include those on the perfect crystal, and any on an element, but not those behind its hull of competing phases."]}}